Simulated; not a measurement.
{"formula": "Mg4Pd3Zn", "space_group": "P4/mmm", "property": "orbital make-up of the electronic states", "method": {"name": "r²SCAN, with Löwdin's projections of the states", "program": "our DFT code", "known_error": "In our tests on 61 crystals, our DFT code and VASP agreed within 0.05 eV on a centre and 1 point on a share nine times in ten, but another choice of orbitals often changes a share by 10 to 60% of itself, and typically moves a centre by 0.1 eV, or by 0.3 for an early metal's d and 0.7 for a metal's p."}, "notes": ["Our DFT code projects the states on free atoms' orbitals, made orthogonal by Löwdin's method, and our own script averages over energy, so counts and shares are approximate.", "A shell's centre is the mean energy of the middle 80% of its filled states, over all its element's atoms, and its marks are the means around their 10% and 90% points. Its count includes its share of the bonds, so a formally empty shell has one too.", "In our tests against measurement (in arXiv:1505.05245 and arXiv:2007.11150), r²SCAN put the d states of Zn and Cd 1.6 to 3.2 eV too high.", "Energies are from the Fermi level, and states are counted down to −12 eV, or −17 for Zn 3d. A shell may have gaps between its marks, so its centre is a mean and needn't be a level. Weight in a distant band can pull a mark far out, and the centre too.", "Densities of states are of both spins, and are converged to about 5%, except beside narrow peaks and in dips. Those at the Fermi level are averaged over about 0.1 eV, so beside a steep edge they take in its tail."], "caution": "Some of these results are doubtful; see the notes after them.", "structure": {"cell": {"a": 3.153, "c": 12.935}, "sites": [["Mg", "2g", 0, 0, 0.1224], ["Mg", "2g", 0, 0, 0.3659], ["Pd", "1c", 0.5, 0.5, 0], ["Pd", "2h", 0.5, 0.5, 0.2454], ["Zn", "1d", 0.5, 0.5, 0.5]], "relaxed_in": "r²SCAN", "starting_structure": "a calculated one from the Alexandria database"}, "values": {"filled_shells": {"Pd 4d": {"electrons_per_atom": 9.7, "centre_eV": -3.24, "lower_mark_eV": -4.4, "upper_mark_eV": -2.2}, "Zn 3d": {"electrons_per_atom": 10.0, "centre_eV": -7.61, "lower_mark_eV": -7.8, "upper_mark_eV": -7.4}}, "states_at_the_fermi_level_per_eV_per_atom": 0.31, "mean_states_per_eV_per_atom_in_ranges_from_the_fermi_level": {"−1.5 to 0 eV": 0.3, "−0.3 to 0 eV": 0.33, "0 to 0.3 eV": 0.3, "0 to 1.5 eV": 0.29}, "shares_at_the_fermi_level_percent": {"Pd 4d": 21, "the rest": 78}, "states_at_the_fermi_level_per_eV_per_atom_of_its_element": {"Pd 4d": 0.18, "Zn 3d": 0.004}}, "ground_state": {"method": "r²SCAN", "program": "our DFT code", "energy_above_hull_meV_per_atom": 21, "magnetic_order": "none"}, "notes_on_the_results": {"notes": ["Within 1.5 eV of the Fermi level the density of states, per eV and atom and averaged over about 0.1 eV, is highest (0.38) at the lower end of that range. Within 1.5 eV of the Fermi level it is lowest (0.24) at the upper end of that range.", "The rest of the states lies in shells that aren't named, such as most elements' outer s, or in no orbital, as between the atoms. At the Fermi level it is so large that the named shells are a poor description. Most metals' empty p shells aren't projected on, so their neighbours' counts and shares take in part of that weight."]}, "run_times": {"this_property": ["Our DFT code, r²SCAN single point with density of states (8 atoms, 363 k-points, 2,205-point k-mesh for the density of states): 34 s on 4 vCPUs (AMD EPYC)."]}}